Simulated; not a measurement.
{"formula": "K2Mg3Br8", "space_group": "C2/m", "property": "orbital make-up of the electronic states", "method": {"name": "r²SCAN+rVV10, with Löwdin's projections of the states", "program": "our DFT code", "known_error": "In our tests on 61 crystals, our DFT code and VASP agreed within 0.05 eV on a centre and 1 point on a share nine times in ten, but another choice of orbitals often changes a share by 10 to 60% of itself, and typically moves a centre by 0.1 eV, or by 0.3 for an early metal's d and 0.7 for a metal's p."}, "notes": ["Our DFT code projects the states on free atoms' orbitals, made orthogonal by Löwdin's method, and our own script averages over energy, so counts and shares are approximate.", "A shell's centre is the mean energy of the middle 80% of its filled states, over all its element's atoms, and its marks are the means around their 10% and 90% points. Its count includes its share of the bonds, so a formally empty shell has one too.", "Energies are from the valence-band top, and states are counted down to −17 eV. A shell may have gaps between its marks, so its centre is a mean and needn't be a level. Weight in a distant band can pull a mark far out, and the centre too.", "The shares of the highest filled and the lowest empty state are means over any states that are degenerate with them. Those within 0.3 eV can differ, since a flatter band nearby can outweigh that state.", "These states are calculated without spin–orbit coupling, which would split Br 4p.", "The remaining notes are on the crystal's structure and ground state.", "The gap of a halide in r²SCAN+rVV10 is typically 25 to 35% too narrow, by our tests."], "caution": "Some of these results are doubtful; see the notes after them.", "values": {"filled_shells": {"K 3p": {"electrons_per_atom": 6.0, "centre_eV": -11.84, "lower_mark_eV": -11.9, "upper_mark_eV": -11.8}, "Br 4p": {"electrons_per_atom": 5.7, "centre_eV": -1.31, "lower_mark_eV": -2.8, "upper_mark_eV": -0.3}}, "shares_within_0.3_eV_of_the_valence_band_top_percent": {"Br 4p": 99, "the rest": 1}, "shares_within_0.3_eV_of_the_conduction_band_bottom_percent": {"Br 4p": 4, "the rest": 96}, "shares_of_the_highest_filled_state_percent": {"Br 4p": 99, "the rest": 1}, "shares_of_the_lowest_empty_state_percent": {"Br 4p": 2, "the rest": 98}}, "structure": {"cell": {"a": 15.626, "b": 7.876, "c": 6.827, "beta": 107.53}, "sites": [["K", "4i", 0.2606, 0, 0.8329], ["Mg", "2a", 0, 0, 0], ["Mg", "4h", 0, 0.2609, 0.5], ["Br", "4i", 0.0997, 0, 0.3997], ["Br", "4i", 0.392, 0, 0.5548], ["Br", "8j", 0.0978, 0.2363, 0.893]], "relaxed_in": "r²SCAN+rVV10", "starting_structure": "a calculated one from the Alexandria database"}, "ground_state": {"method": "r²SCAN+rVV10", "program": "our DFT code", "energy_above_hull_meV_per_atom": 32, "magnetic_order": "none"}, "notes_on_the_results": {"notes": ["The highest energy at which K 3p holds most of the states is −11.73 eV, and the next band begins 8.35 eV above that.", "The rest of the states lies in shells that aren't named, such as most elements' outer s, or in no orbital, as between the atoms. At the conduction-band bottom it is so large that the named shells are a poor description. Most metals' empty p shells aren't projected on, so their neighbours' counts and shares take in part of that weight."]}, "run_times": {"this_property": ["Our DFT code, r²SCAN+rVV10 single point with density of states (13 atoms, 4×4×4 k-mesh, 576-point k-mesh for the density of states): 39 s on 16 vCPUs (Intel Xeon)."]}}